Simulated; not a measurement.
{"formula": "SrCaTi2N4", "space_group": "P4mm", "property": "infrared spectrum", "method": {"name": "r²SCAN, from the harmonic vibrations at Γ and the Born charges", "program": "dft", "known_error": "In our tests of r²SCAN on 200 measured infrared and Raman lines of 41 crystals, half of the frequencies were within 1.6% and nine in ten within 7%, soft ones worst, but no intensity was compared with a measurement."}, "notes": ["By symmetry, the optical modes are B1, seen in Raman spectra alone; and 6A1 + 7E, seen in both Raman and infrared spectra.", "Only a few kinds of bond are examined in naming a mode's motion, so it may also stretch others.", "The lines are at their harmonic, transverse frequencies. Stability away from Γ wasn't calculated. Intensities are areas, averaged over directions and for a mole of the formula as it's written. A relative one has the largest as 100, and is null where symmetry forbids the line. Brackets give the direction of the field that is absorbed. Only the main shares of the kinetic energy are given.", "The remaining notes are on the crystal's structure and ground state.", "The gap in r²SCAN is typically 20 to 30% too narrow, by our tests."], "values": {"infrared_active_lines": 13, "strongest_line_cm-1": 448, "its_intensity_km_per_mol": 9686, "total_intensity_km_per_mol": 15032, "highest_polar_longitudinal_frequency_cm-1": 872, "lines": [{"frequency_cm-1": 114, "symmetry": "E (⊥ c)", "relative_intensity": 9, "raman_active": true, "kinetic_energy": "Ca 59%, N 21%, Ti 16%"}, {"frequency_cm-1": 134, "symmetry": "E (⊥ c)", "relative_intensity": 0, "raman_active": true, "kinetic_energy": "Sr 61%, Ca 24%"}, {"frequency_cm-1": 176, "symmetry": "A1 (∥ c)", "relative_intensity": 5, "raman_active": true, "kinetic_energy": "Sr 51%, N 25%, Ti 20%"}, {"frequency_cm-1": 213, "symmetry": "A1 (∥ c)", "relative_intensity": 2, "raman_active": true, "kinetic_energy": "Ca 80%, Sr 16%"}, {"frequency_cm-1": 221, "symmetry": "E (⊥ c)", "relative_intensity": 0, "raman_active": true, "kinetic_energy": "N 71%, Ti 26%"}, {"frequency_cm-1": 292, "symmetry": "E (⊥ c)", "relative_intensity": 1, "raman_active": true, "kinetic_energy": "N 74%, Ti 24%"}, {"frequency_cm-1": 312, "symmetry": "B1", "relative_intensity": null, "raman_active": true, "kinetic_energy": "N 100%"}, {"frequency_cm-1": 329, "symmetry": "A1 (∥ c)", "relative_intensity": 0, "raman_active": true, "kinetic_energy": "Ti 80%, N 20%"}, {"frequency_cm-1": 367, "symmetry": "E (⊥ c)", "relative_intensity": 0, "raman_active": true, "kinetic_energy": "Ti 56%, N 43%"}, {"frequency_cm-1": 448, "symmetry": "E (⊥ c)", "relative_intensity": 100, "raman_active": true, "kinetic_energy": "N 68%, Ti 32%", "motion": "stretches Ti–N"}, {"frequency_cm-1": 561, "symmetry": "A1 (∥ c)", "relative_intensity": 2, "raman_active": true, "kinetic_energy": "N 71%, Ti 26%"}, {"frequency_cm-1": 672, "symmetry": "E (⊥ c)", "relative_intensity": 0, "raman_active": true, "kinetic_energy": "N 98%", "motion": "stretches Ti–N"}, {"frequency_cm-1": 695, "symmetry": "A1 (∥ c)", "relative_intensity": 34, "raman_active": true, "kinetic_energy": "N 81%, Ti 19%", "motion": "stretches Ti–N"}, {"frequency_cm-1": 836, "symmetry": "A1 (∥ c)", "relative_intensity": 1, "raman_active": true, "kinetic_energy": "N 80%, Ti 19%", "motion": "stretches Ti–N"}]}, "structure": {"cell": {"a": 3.834, "c": 7.605}, "sites": [["Sr", "1a", 0, 0, 0], ["Ca", "1b", 0.5, 0.5, 0.3117], ["Ti", "1a", 0, 0, 0.5708], ["Ti", "1b", 0.5, 0.5, 0.7496], ["N", "1a", 0, 0, 0.3311], ["N", "1b", 0.5, 0.5, 0.9914], ["N", "2c", 0.5, 0, 0.6618]], "relaxed_in": "r²SCAN", "starting_structure": "a calculated one from the Open Quantum Materials Database"}, "ground_state": {"method": "r²SCAN", "program": "dft", "energy_above_hull_meV_per_atom": 10, "magnetic_order": "none"}, "notes_on_the_results": {"notes": ["The Born charges, as means over directions and each element's atoms, are 2.55 for Sr, 2.58 for Ca, 4.35 for Ti and −3.46 for N. A line's dipole needn't follow from the mean Born charges, since their principal values run from 3.24 to 4.97 for Ti and from −5.10 to −1.64 for N."]}, "run_times": {"this_property": ["r²SCAN DFPT Γ-point phonons, permittivity and Born charges with their ground state (8 atoms, 192 k-points, further k-points of its own for the field's response): 24 s on 16 vCPUs (AMD EPYC)."]}}